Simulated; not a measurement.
{"formula": "HoN", "space_group": "Fm-3m", "property": "refractive index and optical absorption", "method": {"name": "r²SCAN by independent particles, moved to HSE06's gap, without excitons, local fields, phonons or spin–orbit coupling", "program": "our DFT code"}, "notes": ["The 4f electrons of Ho are held in the core, so every transition from or to them is missing, and the real crystal can absorb light below these onsets.", "The onsets share the error of HSE06's gap. In our tests on six semiconductors with 4f electrons in the core, HSE06's gap was narrower than the measured one, mostly an edge of absorption, by 0.35 eV on average and by up to 0.6.", "The remaining notes are on the crystal's structure and ground state.", "Ho is calculated as trivalent, with its 4f electrons held in the core, so their moment and levels are left out. Its PAW file is pslibrary's, regenerated with an added f projector that was set by agreement with VASP."], "caution": "Some of these results are doubtful; see the notes after them.", "structure": {"cell": {"a": 4.852}, "sites": [["Ho", "4a", 0, 0, 0], ["N", "4b", 0.5, 0.5, 0.5]], "relaxed_in": "r²SCAN", "starting_structure": "a measured one from the Crystallography Open Database"}, "values": {"refractive_index_at_long_wavelengths": 2.99, "electronic_permittivity": 8.94, "refractive_index_at_589_nm": 2.98, "abbe_number": null, "onset_of_direct_absorption_at_1_per_μm_eV": 1.36, "onset_above_band_gap_eV": 0.47, "onset_of_direct_absorption_at_10_per_μm_eV": 1.5, "direct_absorption_at_589_nm_per_μm": 20, "efficiency_of_an_ideal_solar_cell_0.5_μm_thick_by_direct_absorption_percent": 18.9}, "ground_state": {"method": "r²SCAN", "program": "our DFT code", "energy_above_hull_meV_per_atom": 0, "magnetic_order_without_4f_moments": "none"}, "notes_on_the_results": {"notes": ["Every transition is moved up by 0.55 eV, which makes the least direct gap 1.36 eV, as in HSE06. The band gap in HSE06 is 0.90 eV, and without phonons nothing is absorbed between the two.", "The transition across r²SCAN's least direct gap, at X, is allowed: its Kane energy 2|p|²/m is 3.58 eV, as a mean over polarisations. That is summed over the 2 transitions within about 0.03 eV of the lowest.", "Up to 8 eV, the mean ε₂, smoothed, has a peak of 5.8 at 1.8 eV.", "Light of 589 nm lies above the direct gap, so the index there is the real part of a complex one, which we haven't tested and which can change fast with the wavelength. The index doesn't rise from 656 nm to 486, where it is 3.15 and 2.76, so it has no Abbe number.", "Sunlight (AM1.5G) offers 52.1 mA/cm² above the band gap of 0.90 eV, of which a film 500 nm thick on a mirror, with no reflection at its front, absorbs 34.3 by direct transitions. With only the radiative loss of a perfect absorber with that gap, a film's efficiency would be 18.9%. With so indirect a gap a real film also absorbs with a phonon's help, as silicon does, and could be far more efficient.", "The remaining notes are on the crystal's structure and ground state.", "In r²SCAN, a gap as narrow as this crystal's is often half the real one, or less."], "on_the_method": {"known_error": "We have no test with 4f electrons held in the core, and in our tests on 54 other crystals with direct gaps over 1.2 eV, it missed the refractive index measured below the gap by 3% on average."}}, "run_times": {"this_property": ["Our DFT code, HSE06 single point (2 atoms, 8×8×8 k-mesh): 5 s on 16 vCPUs (AMD EPYC).", "Our DFT code, r²SCAN single point with independent-particle optics, 2 runs (2 atoms, 10×10×10 k-mesh): 3 s (1 k-point for the optics, 9 empty bands) and 5 s (12 empty bands) on 4 vCPUs (AMD EPYC).", "Together these used 1.9 vCPU-minutes."]}}